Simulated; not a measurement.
{"formula": "NH4CsBr2", "space_group": "I4_1/amd", "property": "Bader charges", "method": {"name": "r²SCAN, with Bader's analysis of the density", "program": "our DFT code", "known_error": "In our tests on over 100 crystals, our DFT code's and VASP's mean charges of an element differed by 0.01 e in the median, and by about 0.3 e at most, in perchlorates, where our DFT code's match a calculation with all the electrons."}, "notes": ["A Bader charge is not an oxidation state: in a salt it's usually smaller, and in an alloy it also counts how the atoms share the space.", "Our own script averages the atoms' charges, and gives any maximum of the density on a bond between two like atoms of a non-metal or metalloid to those atoms.", "The remaining notes are on the crystal's structure and ground state.", "The gap in r²SCAN is typically 20 to 30% too narrow, by our tests."], "structure": {"origin_choice": 2, "cell": {"a": 7.062, "c": 14.272}, "sites": [["Cs", "4a", 0, 0.75, 0.125], ["N", "4b", 0, 0.25, 0.375], ["H", "16h", 0, 0.1311, 0.4161], ["Br", "8e", 0, 0.25, 0.1391]], "relaxed_in": "r²SCAN", "starting_structure": "a calculated one from the Alexandria database"}, "values": {"mean_charges_e": {"Cs": 0.84, "N": -1.13, "H": 0.49, "Br": -0.82}, "mean_basin_volumes_Å3": {"Cs": 40.9, "N": 16.4, "H": 3.6, "Br": 49.0}}, "ground_state": {"method": "r²SCAN", "program": "our DFT code", "energy_above_hull_meV_per_atom": 30, "magnetic_order": "none"}, "notes_on_the_results": {"notes": ["The basins leave out 5% of the cell, where the density is under 0.001 electrons per bohr³."]}, "run_times": {"this_property": ["Our DFT code, r²SCAN single point with Bader charges (16 atoms, 147 k-points): 21 s on 4 vCPUs (Intel Xeon)."]}}